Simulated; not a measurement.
{"formula": "K2SnSeS", "space_group": "P2_1/m", "property": "effective masses", "method": {"name": "r²SCAN+rVV10 without spin–orbit coupling or phonons, as the bare bands' conductivity masses, averaged over each edge's carriers at 300 K", "program": "The DFT code and BoltzTraP2 26.3.1", "known_error": "In our tests against HSE06 with spin–orbit coupling, r²SCAN's mean masses were 8% off for the electrons of 12 semiconductors and 13% off for the holes of nine, which were mostly too light."}, "notes": ["A carrier's mass is the harmonic mean over directions.", "The distance to the next band is the least at one k-point, among the states within 0.1 eV of the edge.", "Coordinates of k are in the reciprocal axes of the conventional cell.", "The remaining notes are on the crystal's structure and ground state.", "The gap in r²SCAN+rVV10 is typically 20 to 30% too narrow, by our tests."], "values": {"electron_mass_mₑ": 0.47, "electron_masses_by_direction_mₑ": {"along b": 0.21, "at 16° from c": 0.95, "at 16° from the normal to the bc plane": 2.0}, "electron_density_of_states_mass_mₑ": 0.69, "effective_density_of_conduction_states_at_300_K_per_cm3": 1.4e+19, "conduction_bottom_at": "zone-boundary point k = (0.5, 0, 0)", "distance_to_the_next_conduction_band_eV": 0.48, "hole_mass_mₑ": 1.7, "hole_masses_by_direction_mₑ": {"at 18° from the normal to the bc plane": 1.1, "at 18° from c": 1.6, "along b": 3.7}, "hole_density_of_states_mass_mₑ": 2.1, "effective_density_of_valence_states_at_300_K_per_cm3": 7.4e+19, "valence_top_at": "zone-boundary point k = (0.5, 0, −0.5)", "distance_to_the_next_valence_band_eV": 0.27}, "structure": {"cell": {"a": 7.021, "b": 4.147, "c": 11.632, "beta": 103.78}, "sites": [["K", "2e", 0.1871, 0.25, 0.378], ["K", "2e", 0.7781, 0.25, 0.9998], ["Sn", "2e", 0.3385, 0.25, 0.7651], ["Se", "2e", 0.6987, 0.25, 0.3892], ["S", "2e", 0.015, 0.25, 0.8134]], "relaxed_in": "r²SCAN+rVV10", "starting_structure": "a calculated one from the Alexandria database"}, "ground_state": {"method": "r²SCAN+rVV10", "program": "dft", "energy_above_hull_meV_per_atom": 86, "magnetic_order": "none"}, "run_times": {"this_property": ["r²SCAN+rVV10 single point with band energies, 6 runs (10 atoms, 36 k-points): from 9 s (bands at 48 k-points) to 22 s (bands at 207 k-points) on 16 vCPUs (Intel Xeon), summing to 1.7 min.", "BoltzTraP2, band interpolation and Boltzmann transport (10 atoms, 3 bands, 732 irreducible k-points): 25 s on 4 vCPUs (AMD EPYC).", "Together these used 29 vCPU-minutes."]}}